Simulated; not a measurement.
{"formula": "AgZn3GaS5", "space_group": "P1", "property": "point defect", "of": {"defect": "Ag vacancy", "site": ["Ag", "1a", 0.4981, 0.1329, 0.4015]}, "method": {"name": "r²SCAN supercell at one k-point, searched from several starting structures in PBEsol, corrected for its size, and set against HSE06's band edges", "program": "VASP 6.6.1, with our DFT code for the band edges and the permittivity, and pydefect 0.10.1 for the correction", "known_error": "This sort of defect wasn't checked systematically, but donors' levels deeper than 0.1 eV were 0.4 eV from measured ones on average, and anion vacancies' 0.6 eV, and localised holes were up to 0.8 eV too deep; formation energies were 0.5 eV off for Schottky and Frenkel pairs, nearly all in halides, and a like calculation of neutral oxygen vacancies was 0.8 eV off."}, "notes": ["Charges from +1 to −1 were calculated, in a supercell of 80 atoms whose images lie 12.0 Å apart. There, at one mean-value k-point, away from Γ, VASP relaxed nine defect structures with PBEsol, and then, with r²SCAN, the best at each charge that the defect held. A relaxation stops, often at its first step in the second functional, once it is predicted to gain under 4 meV more in the first or 8 meV in the second, and that gain is counted. One that runs out of steps may have up to 50 meV left. The size correction (after Kumagai and Oba) uses a static permittivity of 8.5 to 8.9 by axis. Of two sites it is on the one that is lowest at a charge of −1, by 0.11 eV in PBEsol. Its other charges were started only there, and on another site its levels may differ.", "The remaining notes are on the crystal's structure and ground state.", "r²SCAN puts Cu's and Ag's filled d levels too high, so such a compound's gap is typically 0.6 to 1.1 eV too narrow, and can close."], "caution": "Some of these results are doubtful; see the notes after them.", "structure": {"cell": {"a": 6.339, "b": 6.667, "c": 10.193, "alpha": 70.97, "beta": 90, "gamma": 89.96}, "sites": [["Ag", "1a", 0, 0, 0], ["Ag", "1a", 0.4981, 0.1329, 0.4015], ["Zn", "1a", 0.0056, 0.7866, 0.407], ["Zn", "1a", 0.0064, 0.4077, 0.1982], ["Zn", "1a", 0.497, 0.3434, 0.9973], ["Zn", "1a", 0.5087, 0.9243, 0.8072], ["Zn", "1a", 0.512, 0.5241, 0.6027], ["Zn", "1a", 1.0029, 0.596, 0.8029], ["Ga", "1a", 0.0052, 0.1915, 0.6002], ["Ga", "1a", 0.5057, 0.7268, 0.2027], ["S", "1a", 0.1007, 0.1283, 0.4016], ["S", "1a", 0.1356, 0.5154, 0.6051], ["S", "1a", 0.1349, 0.3567, 1.0011], ["S", "1a", 0.1393, 0.9303, 0.784], ["S", "1a", 0.1457, 0.7206, 0.2161], ["S", "1a", 0.6025, 0.9985, 0.0085], ["S", "1a", 0.6338, 0.6, 0.7976], ["S", "1a", 0.6369, 0.7737, 0.4], ["S", "1a", 0.6377, 0.4181, 0.1877], ["S", "1a", 0.6456, 0.1926, 0.6179]], "relaxed_in": "r²SCAN", "starting_structure": "a calculated one from the Materials Project"}, "values": {"host_band_gap_eV": 2.85, "stable_charges": [0, -1], "further_charges_may_be_stable": true, "transition_levels": [{"charges": "0/-1", "above_valence_band_eV": 0.32, "below_conduction_band_eV": 2.53, "kind": "hole localised at the defect"}], "formation_energy_with_fermi_level_at_valence_band_top_eV": {"+1": 1.98, "0": 1.23, "-1": 1.55}, "formation_energy_with_fermi_level_in_mid_gap_eV": 0.13, "growth_for_these_energies": {"favours_the_defect": "most", "chemical_potentials_from_elements_at_0_K_eV": {"Ag": -0.4}, "in_equilibrium_with": ["the phases into which the crystal would decompose, in its place", "elemental S", "solid ZnS from the Materials Project", "solid AgGaS₂ from the Materials Project", "solid ZnGa₂S₄ from the Materials Project"]}, "opposite_growth": {"chemical_potentials_from_elements_at_0_K_eV": {"Ag": 0.0}, "in_equilibrium_with": ["the phases into which the crystal would decompose, in its place", "elemental Ag"], "adds_to_formation_energy_eV": 0.4}, "unpaired_electrons": {"0": 1, "-1": 0}, "capture_of_a_carrier": {"charge_before": 0, "captures": "electron", "zero_phonon_line_eV": 2.53, "relaxation_energy_eV": 0.86, "mean_phonon_energy_meV": 17, "huang_rhys_factor": 50.0, "classical_barrier_to_nonradiative_capture_eV": 0.81, "emission_peak_if_radiative_eV": 1.67, "emission_width_at_300_K_eV": 0.51}}, "ground_state": {"method": "r²SCAN", "program": "our DFT code", "energy_above_hull_meV_per_atom": 13, "magnetic_order": "none"}, "notes_on_the_results": {"notes": ["Aligned by the mean electrostatic potential, HSE06's valence-band top lies 0.48 eV below r²SCAN's, and its conduction-band bottom 0.21 eV above r²SCAN's, whose gap is 2.16 eV with the supercell's settings. Unless it is said below, a deep level stays put while those edges move, so its depth changes by that edge's shift.", "At the level (0/−1) the hole is localised on and around one Ag (one with 4 S neighbours). Its energy is taken from the orbital that it empties, in the distorted cell with that orbital filled, since r²SCAN would spread it out, and moves with the valence-band top from r²SCAN to HSE06. It isn't known whether the defect can turn positive, since no starting structure put a second hole into the first one's distortion.", "At a charge of −1, its 4 nearest S (at first 2.52 to 2.56 Å away) move about 0.1 Å inwards. At a charge of 0 the defect has the localised hole. 41% of its orbital is on one Ag, with 40% in all on three S nearby. The Ag's 4 bonds to S, of 2.50 to 2.56 Å, change by between −0.02 and +0.25 Å. The Ag moves 0.51 Å relative to those neighbours. Of the atoms that hold it, one Ag and one S close from 3.96 to 2.71 Å.", "At a charge of +1 it or the atoms near it can rearrange, but the best such structure that was found misses being stable by 0.74 eV where it comes nearest: one S atom nearby moves 1.1 Å, and then has 1 S at 2.12 Å and 2 Zn at 2.39 to 2.42 Å, while one other S atom moves 0.9 Å towards the site.", "These energies put the crystal 13 meV per atom above its competing phases of other formulas, which is within the functional's error, so it is taken as level with them, which narrows the chemical potentials' range or fixes them.", "At a charge of 0 the defect can capture an electron from the conduction-band bottom, which frees 2.53 eV. The atoms then move, by 8.3 amu^½ Å in mass-weighted distance, and give 0.86 eV to phonons, so the emission peaks at 1.67 eV. Of that relaxation, 0.11 eV is the correction for the cell's size, mostly for the ions' polarisation beyond it. The motion and its forces are only those within the cell. By the forces that set off that motion, the phonons' mean energy is 17 meV, and so the Huang–Rhys factor is 50. That makes the band 0.29 eV wide at half its height in the cold, and 0.51 eV at 300 K. The two states' parabolas cross 0.81 eV up, which is the classical barrier to capture without light. Any error in HSE06's gap passes into these energies. Stiff modes rule the phonons' mean energy, so the Huang–Rhys factor is a lower bound. In our tests in GaN, this method's emission peaks were 0.15 to 0.9 eV too low.", "With the Fermi level less than 1.30 eV below the conduction-band bottom its energy is below zero, so it would form until it had pushed the Fermi level back.", "Only the nearest neighbours are listed, so longer bonds may be left out. HSE06 often makes so wide a gap too narrow, by a few tenths of an eV or, in the widest, by over 2 eV, so levels may lie further from one edge or both than is given, and one just inside the true gap may be missed. The edges' error also passes into the formation energies of charged states, and of those with a shallow or localised carrier."]}, "run_times": {"this_property": ["Our DFT code, r²SCAN single point (20 atoms, 24 k-points): 15 s on 4 vCPUs (AMD EPYC 9R45).", "Our DFT code, HSE06 single point (20 atoms, 24 k-points): 3.4 min on 16 vCPUs (AMD EPYC).", "Our DFT code, r²SCAN single point with band energies (20 atoms, 75 k-points, bands at 4 k-points): 51 s on 4 vCPUs (AMD EPYC 9R45).", "Our DFT code, r²SCAN DFPT Γ-point phonons, permittivity and Born charges with their ground state (20 atoms, 36 k-points, further k-points of its own for the field's response): 3.8 min on 16 vCPUs (AMD EPYC).", "pydefect, finite-size charge corrections, 15 runs: 2 to 4 s each on 4 vCPUs, summing to 39 s.", "Its runs, timed or not, include those on the perfect crystal, and any on an element, but not those behind its hull of competing phases."]}}